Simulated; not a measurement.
{"formula": "ThRhSn", "space_group": "P-62m", "property": "surface energy and work function", "of": {"face": "(1 0 -1 0)", "terminations": ["Sn, with Rh at 0.55 Å beneath it as cut", "ThRhSn, with Sn at 1.63 Å beneath it as cut"]}, "method": {"name": "r²SCAN on a slab", "program": "dft", "known_error": "In our r²SCAN tests, work functions were 0.2 eV too low on average and up to 0.7 (37 faces of 16 crystals), and five elements' mean surface energies within 21% of measurement; compounds' are untested."}, "notes": ["The surface stress is rough: in our test on one face of a metal, it went from 0.8 to 1.9 N/m with the mesh and the thickness.", "The cut breaks 12.9 Th–Sn (3.41 Å), 9.7 Rh–Sn (2.79 to 2.89 Å), 9.7 Th–Rh (3.07 to 3.12 Å), 6.4 Sn–Sn (3.26 Å) and 6.4 Th–Th (3.94 Å) bonds per nm², for the two new faces together.", "The slab's two sides differ, so its energy and stress are their means, and any pair of numbers is in the order of the terminations.", "The slab is bare and stoichiometric. A learned potential (PET-OMat) chose its cut and starting positions, from which r²SCAN relaxed it, with its middle held. A reconstruction may have been missed, and no other thickness was tried.", "The values leave out spin–orbit coupling."], "structure": {"cell": {"a": 7.548, "c": 4.117}, "sites": [["Th", "3f", 0.4134, 0, 0], ["Rh", "1a", 0, 0, 0], ["Rh", "2d", "1/3", "2/3", 0.5], ["Sn", "3g", 0.7507, 0, 0.5]], "relaxed_in": "r²SCAN", "starting_structure": "a calculated one from the Materials Project", "slab": {"atoms": 18, "thickness_A": 13.1, "surface_cell": {"a": 4.12, "b": 7.55, "gamma": 90.0}}}, "values": {"mean_surface_energy_J_per_m2": 1.31, "work_function_eV": [4.49, 3.64], "mean_tensile_surface_stress_averaged_over_directions_N_per_m": 1.5, "outer_atoms_move_out_from_slab_middle_A": [{"Sn": 0.1}, {"Sn": 0.23, "Rh": -0.41, "Th": -0.15}]}, "ground_state": {"method": "r²SCAN", "program": "dft", "energy_above_hull_meV_per_atom": 0, "magnetic_order": "none"}, "notes_on_the_results": {"notes": ["Another cut of this face gives 1.33 J/m²."]}, "run_times": {"this_property": ["The learned potential PET-OMat, first guess at the structure, which DFT may not use (9 atoms): 14 s on 4 vCPUs (AMD EPYC).", "The learned potential PET-OMat, screening and relaxations of candidate slabs, 3 runs (at most 112 atoms): from 24 s (1 face) to 2.1 min (10 faces) on 16 vCPUs, summing to 3.1 min.", "r²SCAN relaxation in a fixed cell, 4 runs (cell with vacuum): from 17 s (27 atoms, 25 k-points, 5 steps) to 87 s (36 atoms, 25 k-points, 5 steps) on 16 vCPUs, summing to 3.2 min.", "r²SCAN single point, 5 runs: from 25 s (18 atoms, 112 k-points, cell with vacuum) to 2.1 min (36 atoms, 56 k-points, cell with vacuum) on 16 vCPUs, summing to 5.5 min.", "r²SCAN single point, 3 runs (9 atoms): from 54 s (1,024 k-points) to 3.1 min (1,176 k-points) on 4 vCPUs (Intel Xeon), summing to 7.1 min.", "Together these used 3.6 vCPU-hours.", "These runs were for 4 cuts of its faces together."]}}